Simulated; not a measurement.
{"formula": "C7H14N4OS", "space_group": "P-1", "property": "electric field gradients and quadrupole couplings", "method": {"name": "r²SCAN+rVV10", "program": "dft", "known_error": "In our tests on 74 crystals, 83 quadrupole couplings of various elements lay typically 10% from the measured ones, and within 25% four times in five, though small ones can be far off."}, "notes": ["The gradients are for atoms at rest. Vzz is the tensor's principal value of largest size. A coupling is the size of eQVzz/h, for the isotope's tabulated quadrupole moment Q (Stone, IAEA, INDC(NDS)-0833, 2021). A site's number counts its element's sites in the structure's order.", "Our tests had no ²H, and no ¹⁴N in a molecule. Where water or a CH₃, NH₃ or NH₄ group turns, a measured coupling is an average, and can be far smaller.", "The remaining notes are on the crystal's structure and ground state.", "In a crystal of molecules, the gap in r²SCAN+rVV10 was typically 35 to 45% narrower than by G₀W₀ in our tests."], "caution": "Some of these results are doubtful; see the notes after them.", "values": {"sites": {"C1": {"Vzz_1e21_V_per_m2": 0.89, "asymmetry": 0.44}, "C2": {"Vzz_1e21_V_per_m2": 0.84, "asymmetry": 0.17}, "C3": {"Vzz_1e21_V_per_m2": 2.09, "asymmetry": 0.38}, "C4": {"Vzz_1e21_V_per_m2": 3.42, "asymmetry": 0.15}, "C5": {"Vzz_1e21_V_per_m2": 2.23, "asymmetry": 0.83}, "C6": {"Vzz_1e21_V_per_m2": 2.52, "asymmetry": 0.24}, "C7": {"Vzz_1e21_V_per_m2": 1.07, "asymmetry": 0.6}, "H1": {"Vzz_1e21_V_per_m2": 3.45, "asymmetry": 0.18, "isotope": "2H", "quadrupole_coupling_size_MHz": 0.238, "highest_NQR_line_MHz": 0.189}, "H2": {"Vzz_1e21_V_per_m2": 2.8, "asymmetry": 0.05, "isotope": "2H", "quadrupole_coupling_size_MHz": 0.193, "highest_NQR_line_MHz": 0.147}, "H3": {"Vzz_1e21_V_per_m2": 2.8, "asymmetry": 0.03, "isotope": "2H", "quadrupole_coupling_size_MHz": 0.193, "highest_NQR_line_MHz": 0.146}, "H4": {"Vzz_1e21_V_per_m2": 2.74, "asymmetry": 0.03, "isotope": "2H", "quadrupole_coupling_size_MHz": 0.189, "highest_NQR_line_MHz": 0.143}, "H5": {"Vzz_1e21_V_per_m2": 2.68, "asymmetry": 0.03, "isotope": "2H", "quadrupole_coupling_size_MHz": 0.185, "highest_NQR_line_MHz": 0.14}, "H6": {"Vzz_1e21_V_per_m2": 2.81, "asymmetry": 0.03, "isotope": "2H", "quadrupole_coupling_size_MHz": 0.194, "highest_NQR_line_MHz": 0.147}, "H7": {"Vzz_1e21_V_per_m2": 2.84, "asymmetry": 0.02, "isotope": "2H", "quadrupole_coupling_size_MHz": 0.196, "highest_NQR_line_MHz": 0.148}, "H8": {"Vzz_1e21_V_per_m2": 3.18, "asymmetry": 0.2, "isotope": "2H", "quadrupole_coupling_size_MHz": 0.22, "highest_NQR_line_MHz": 0.176}, "H9": {"Vzz_1e21_V_per_m2": 2.7, "asymmetry": 0.06, "isotope": "2H", "quadrupole_coupling_size_MHz": 0.187, "highest_NQR_line_MHz": 0.143}, "H10": {"Vzz_1e21_V_per_m2": 2.78, "asymmetry": 0.04, "isotope": "2H", "quadrupole_coupling_size_MHz": 0.192, "highest_NQR_line_MHz": 0.146}, "H11": {"Vzz_1e21_V_per_m2": 2.84, "asymmetry": 0.24, "isotope": "2H", "quadrupole_coupling_size_MHz": 0.196, "highest_NQR_line_MHz": 0.159}, "H12": {"Vzz_1e21_V_per_m2": 2.77, "asymmetry": 0.03, "isotope": "2H", "quadrupole_coupling_size_MHz": 0.192, "highest_NQR_line_MHz": 0.145}, "H13": {"Vzz_1e21_V_per_m2": 2.83, "asymmetry": 0.03, "isotope": "2H", "quadrupole_coupling_size_MHz": 0.195, "highest_NQR_line_MHz": 0.148}, "H14": {"Vzz_1e21_V_per_m2": 2.65, "asymmetry": 0.07, "isotope": "2H", "quadrupole_coupling_size_MHz": 0.183, "highest_NQR_line_MHz": 0.14}, "O": {"Vzz_1e21_V_per_m2": 19.8, "asymmetry": 0.6, "isotope": "17O", "quadrupole_coupling_size_MHz": 12.3, "highest_NQR_line_MHz": 3.47}, "N1": {"Vzz_1e21_V_per_m2": -10.5, "asymmetry": 0.41, "Vzz_axis": "at 44° to its shortest bond (to C)", "isotope": "14N", "quadrupole_coupling_size_MHz": 5.2, "highest_NQR_line_MHz": 4.44}, "N2": {"Vzz_1e21_V_per_m2": -7.68, "asymmetry": 0.21, "Vzz_axis": "at 89° to the line to its nearest atom, an H", "isotope": "14N", "quadrupole_coupling_size_MHz": 3.79, "highest_NQR_line_MHz": 3.05}, "N3": {"Vzz_1e21_V_per_m2": -9.37, "asymmetry": 0.5, "Vzz_axis": "at 88° to the line to its nearest atom, an H", "isotope": "14N", "quadrupole_coupling_size_MHz": 4.63, "highest_NQR_line_MHz": 4.05}, "N4": {"Vzz_1e21_V_per_m2": -10.1, "asymmetry": 0.81, "Vzz_axis": "at 36° to its shortest bond (to C)", "isotope": "14N", "quadrupole_coupling_size_MHz": 4.98, "highest_NQR_line_MHz": 4.74}, "S": {"Vzz_1e21_V_per_m2": 20.6, "asymmetry": 0.71, "isotope": "33S", "quadrupole_coupling_size_MHz": 34.6, "highest_NQR_line_MHz": 18.7}}}, "structure": {"cell": {"a": 5.701, "b": 8.753, "c": 10.597, "alpha": 71.57, "beta": 75.76, "gamma": 85.81}, "sites": [["C", "2i", 0.0376, 0.2324, 0.2229], ["C", "2i", 0.0898, 0.7878, 0.0829], ["C", "2i", 0.1264, 0.284, 0.3243], ["C", "2i", 0.2643, 0.8563, 0.1383], ["C", "2i", 0.2896, 0.8776, 0.3604], ["C", "2i", 0.3398, 0.3881, 0.2789], ["C", "2i", 0.4364, 0.4369, 0.379], ["H", "2i", 0.0045, 0.7841, 0.331], ["H", "2i", 0.048, 0.8858, 0.7308], ["H", "2i", 0.0624, 0.6585, 0.1334], ["H", "2i", 0.0862, 0.1533, 0.9036], ["H", "2i", 0.0946, 0.6819, 0.819], ["H", "2i", 0.1652, 0.8073, 0.974], ["H", "2i", 0.1873, 0.2246, 0.1389], ["H", "2i", 0.2645, 0.8825, 0.5547], ["H", "2i", 0.2926, 0.9853, 0.0851], ["H", "2i", 0.3355, 0.541, 0.3999], ["H", "2i", 0.3478, 0.437, 0.9955], ["H", "2i", 0.4118, 0.3399, 0.4755], ["H", "2i", 0.3738, 0.5283, 0.6619], ["H", "2i", 0.4414, 0.799, 0.1223], ["O", "2i", 0.3737, 0.4632, 0.8947], ["N", "2i", 0.0241, 0.2477, 0.4535], ["N", "2i", 0.1726, 0.8313, 0.2841], ["N", "2i", 0.1788, 0.8432, 0.4964], ["N", "2i", 0.4269, 0.4364, 0.1483], ["S", "2i", 0.4411, 0.0274, 0.7008]], "relaxed_in": "r²SCAN+rVV10", "starting_structure": "a measured one from the Crystallography Open Database"}, "ground_state": {"method": "r²SCAN+rVV10", "program": "dft", "energy_above_hull_meV_per_atom": 237, "magnetic_order": "none"}, "notes_on_the_results": {"notes": ["By Löwdin's projections, N1's p orbital along the axis of Vzz holds 1.58 electrons, and the two across it 1.11 each on average; N3's p orbital along the axis of Vzz holds 1.59 electrons, and the two across it 1.17 each on average; N4's p orbital along the axis of Vzz holds 1.50 electrons, and the two across it 1.07 each on average. These counts move charge from anions to cations, so they compare only between sites with like neighbours, and to about 0.03 electron. In our tests such counts followed large changes of a gradient, but not always those of about 10%.", "Where the asymmetry is near 1, Vzz's sign and axis say little."]}, "run_times": {"this_property": ["r²SCAN+rVV10 single point with electric field gradients (54 atoms, 96 k-points): 24 s on 16 vCPUs (AMD EPYC).", "r²SCAN+rVV10 single point (54 atoms, 96 k-points): 38 s on 16 vCPUs (AMD EPYC).", "Together these used 17 vCPU-minutes."]}}